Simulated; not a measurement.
{"formula": "ZrO2", "space_group": "P4_2/nmc", "property": "point defect", "of": {"defect": "interstitial Ag"}, "method": {"name": "HSE06 supercell at one k-point, with the atoms relaxed from where r²SCAN left them after a search in PBEsol, and corrected for its size, with r²SCAN's changes of energy in a larger supercell of 144 atoms", "program": "VASP 6.6.1, with our DFT code for the band gap and the permittivities, and pydefect 0.10.1 for the correction", "known_error": "Twelve levels of V to Ni in five semiconductors, none an oxide or halide, lay 0.2 eV too near the valence band on average and up to 0.75; those tests had no larger supercell, no relaxation in the hybrid and no 4d or 5d guest. This method failed a later check on impurities of many sorts, though it would have passed without the cases in Ge. It missed 11 of 52 measured levels, and we allowed at most a fifth. With each missed one put at a band edge, it was off by 17% of the gap on average, and a guess of mid-gap by 24%. That leaves out 54 more, which it hadn't settled or hadn't been run for. Of the 33 in hosts other than Ge it missed 2, and was off by 9%, against that guess's 24%."}, "notes": ["Charges from +3 to −1 were calculated, in a supercell of 60 atoms whose images lie 9.6 Å apart. There, at one mean-value k-point, away from Γ, VASP relaxed twelve defect structures with PBEsol, and then, with r²SCAN, the best at each charge that the defect held. A relaxation stops, often at its first step in the second functional, once it is predicted to gain under 4 meV more in the first or 8 meV in the second, and that gain is counted. One that runs out of steps may have up to 50 meV left. The size correction (after Kumagai and Oba) uses a static permittivity of 18 to 75 by axis.", "Where Ag has a partly filled d or f shell, its levels are less sure, since its starting structures and spins come from semilocal functionals, and a hybrid too can misplace such a shell.", "No charge more positive than +3 was calculated, though it may reach one, so a level may be missing. Each charge's spin was chosen at a k-point that splits degenerate levels, and in PBEsol unless another came close there, so a higher one may be the true one. Only its likeliest places were calculated, so a lower one may have been missed. Only the nearest neighbours are listed, so longer bonds may be left out.", "The remaining notes are on the crystal's structure and ground state.", "The gap in r²SCAN is typically 20 to 30% too narrow, by our tests."], "caution": "Some of these results are doubtful; see the notes after them.", "values": {"host_band_gap_eV": 5.72, "stable_charges": [3, 1, -1], "further_charges_may_be_stable": true, "transition_levels": [{"charges": "+3/+1", "above_valence_band_eV": 1.36, "below_conduction_band_eV": 4.36}, {"charges": "+1/-1", "above_valence_band_eV": 4.96, "below_conduction_band_eV": 0.76}]}, "structure": {"origin_choice": 2, "cell": {"a": 3.601, "c": 5.228}, "sites": [["Zr", "2a", 0.75, 0.25, 0.75], ["O", "4d", 0.25, 0.25, 0.0532]], "relaxed_in": "r²SCAN", "starting_structure": "a calculated one from the Materials Project"}, "ground_state": {"method": "r²SCAN", "program": "our DFT code", "energy_above_hull_meV_per_atom": 27, "magnetic_order": "none"}, "notes_on_the_results": {"notes": ["VASP then relaxed the perfect cell and five of the defect's structures in HSE06, on the same lattice. The perfect cell's atoms hardly moved. The valence-band top is the perfect cell's highest level, moved by r²SCAN's step from its k-point to the true top. The gap of 5.72 eV is HSE06's by our DFT code on r²SCAN's structure, plus the 0.01 eV by which relaxing widened it at the cell's k-point.", "With r²SCAN, VASP also relaxed the states that are stable or nearly so in a larger supercell, of 144 atoms whose images lie 12.7 Å apart, and corrected them likewise. That changed their energies by −0.47 eV at +3, −0.20 eV at +2, −0.02 eV at +1, −0.05 eV at 0 and −0.13 eV at −1. HSE06 wasn't run in that cell, and its energies at those charges are given the same changes. A still larger cell might move a level by up to as much again, either way.", "As the Fermi level rises through the gap, the defect's charge goes from +3 to +1, then −1. (+3/+1) lies 1.36 eV above the valence-band top and 4.36 eV below the conduction-band bottom. It takes more than one electron at once, but there the charge +2 lies 0.04 eV higher, so near that a negative U isn't shown. (+1/−1) lies 4.96 eV above the valence-band top and 0.76 eV below the conduction-band bottom. It takes more than one electron at once (negative U), and there the charge 0 lies 0.35 eV higher.", "Counting from the valence-band top, the study from r²SCAN's energies, in HSE06's gap of 5.71 eV on r²SCAN's structure, has (+3/+2) at 1.51 eV; (+2/+1) at 1.52 eV; (+1/−1) at 5.06 eV.", "At a charge of +1, it has 8 O at 2.26 to 2.42 Å and 4 Zr at 2.74 Å. At a charge of −1, it has 7 O at 2.23 to 2.58 Å and 3 Zr at 2.59 to 2.70 Å, and one O atom has moved 1.3 Å away from it. At a charge of +3, it has 5 O at 1.95 to 2.35 Å.", "The defect's own relaxation in HSE06 gained 0.05 eV at +3, 0.03 eV at +2, 0.01 eV at +1, 0.06 eV at 0 and 0.42 eV at −1.", "The following capture's numbers are only for information, and aren't settled, since one of its two states isn't counted as stable. At a charge of +3 the defect can capture an electron from the conduction-band bottom, which frees 4.32 eV. The atoms then move, by 3.9 amu^½ Å in mass-weighted distance, and give 1.39 eV to phonons, so the emission peaks at 2.93 eV. Of that relaxation, 0.40 eV is the correction for the cell's size, mostly for the ions' polarisation beyond it. The motion and its forces are only those within the cell. By the forces that set off that motion, the phonons' mean energy is 68 meV, and so the Huang–Rhys factor is 21. That makes the band 0.72 eV wide at half its height in the cold, and 0.78 eV at 300 K. The two states' parabolas cross 1.5 eV up, which is the classical barrier to capture without light. Any error in HSE06's gap passes into these energies. This capture is at the level (+3/+2), 1.40 eV above the valence-band top and 4.32 eV below the conduction-band bottom. That isn't among the levels above, since the state at a charge of +2 misses being stable by 0.04 eV where it comes nearest. In that state, with one unpaired electron and 66% of the atoms' spin on one Ag and two O, it has 7 O at 2.13 to 2.59 Å.", "HSE06 often makes so wide a gap too narrow, by a few tenths of an eV or, in the widest, by over 2 eV, so levels may lie further from one edge or both than is given, and one just inside the true gap may be missed.", "The functionals r²SCAN and HSE06 agree that this defect can turn positive (a donor level) or negative (an acceptor level), but not on its charges: in r²SCAN it is stable at a charge of +3, +2, +1 and −1; in HSE06 at +3, +1 and −1. A level counts here however deep it is, and needn't dope the crystal. Further charges may be stable in each. The one level that can be compared is (+1/−1): r²SCAN and HSE06 put it 89% and 87% of the way up their gaps, and differ by 2% of the gap. These results aren't independent: the hybrid starts from r²SCAN's structures and spins and tries no other charge, and r²SCAN takes HSE06's band edges. The defect wasn't calculated in DD-RSH-CAM.", "Across a series of dopants between the atoms in this crystal, r²SCAN, HSE06 and DD-RSH-CAM mostly agree on the trend of the levels that all three give as values. Among 11 dopants, 33 pairs of those levels have the same charges and lie at least 5% of the gap apart in some functional, and all three put 28 of these pairs in the same order. That leaves out any level that one of them doesn't settle, on which they may agree less. On whether a dopant can turn positive, negative, both or neither anywhere in the gap, they agree for 10 of the 11 whose stable charges all three give.", "The remaining notes are on the crystal's structure and ground state.", "The crystal lies 27 meV per atom above another structure of this formula, a measured one (COD 2300296) in space group P2_1/c."]}, "run_times": {"this_property": ["Our DFT code, r²SCAN single point (6 atoms, 150 k-points): 6 s on 4 vCPUs (Intel Xeon).", "Our DFT code, HSE06 single point with band energies (6 atoms, 72 k-points, bands at 4 k-points): 11 s on 16 vCPUs (AMD EPYC).", "Our DFT code, r²SCAN single point with band energies (6 atoms, 256 k-points, bands at 4 k-points): 9 s on 4 vCPUs (Intel Xeon).", "Our DFT code, r²SCAN DFPT Γ-point phonons, permittivity and Born charges with their ground state (6 atoms, 150 k-points, further k-points of its own for the field's response): 19 s on 4 vCPUs (AMD EPYC).", "pydefect, finite-size charge corrections, 24 runs: 1 to 3 s each on 4 vCPUs, summing to 56 s.", "Its runs, timed or not, include those on the perfect crystal, and the semilocal search for the defect's structures."]}}